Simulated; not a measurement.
{"formula": "RbCr5S8", "space_group": "C2/m", "property": "band gap and magnetic moments under pressure", "method": {"name": "r²SCAN, from cells of slightly less and more volume with the shape and atoms relaxed, at 0 K", "program": "dft", "known_error": "In our tests of r²SCAN on nine mostly stiff crystals without moments, the gap's dE/d ln V was on average 1.0 eV from the measured one and its dE/dP 7 meV per GPa, though a soft crystal's error per GPa can be many times that, and those tests say nothing of a magnet's slopes."}, "notes": ["The remaining notes are on the crystal's structure and ground state.", "r²SCAN can choose the wrong magnetic order, or give one to a crystal that really has none."], "caution": "The crystal's structure or ground state is in some doubt; see the notes after the results.", "structure": {"cell": {"a": 18.008, "b": 3.501, "c": 8.736, "beta": 105.38}, "sites": [["Rb", "2a", 0, 0, 0], ["Cr", "2d", 0, 0.5, 0.5], ["Cr", "4i", 0.1607, 0, 0.481], ["Cr", "4i", 0.2051, 0, 0.8331], ["S", "4i", 0.0761, 0, 0.6496], ["S", "4i", 0.2605, 0, 0.3414], ["S", "4i", 0.3281, 0, 0.015], ["S", "4i", 0.4126, 0, 0.6665]], "relaxed_in": "r²SCAN", "starting_structure": "a measured one from the Crystallography Open Database"}, "values": {"gap_slope_with_pressure_meV_per_GPa": -44.1, "gap_slope_with_log_volume_eV": 2.71, "least_direct_gap_slope_with_log_volume_eV": 2.82, "log_moment_slope_with_log_volume": 0.37, "hydrostatic_bulk_modulus_GPa": 61.5}, "ground_state": {"method": "r²SCAN", "program": "dft", "energy_above_hull_meV_per_atom": 0, "band_gap_eV": 1.21, "magnetic_order": "antiferromagnetic"}, "notes_on_the_results": {"notes": ["With 2% less and more volume (steps of 0.02 in ln V), and the shape and atoms relaxed, in the same magnetic order, the pressure changes by +1.29 and −1.17 GPa, which is a bulk modulus of 61.5 GPa. Each 1% of volume changes a by 0.33%, b by 0.24% and c by 0.49%, and the angles too.", "The r²SCAN gap changes by −57 meV when squeezed and by +51 meV when stretched, so dE/d ln V is 2.71 eV and dE/dP is −44.1 meV per GPa.", "The least direct gap changes by −60 meV when squeezed and by +53 meV when stretched, so its dE/d ln V is 2.82 eV and its dE/dP is −45.9 meV per GPa.", "The integral of the spin density's size, which is 1.17 μB per atom, changes by −0.74% when squeezed and by +0.74% when stretched, so d ln m/d ln V is 0.37.", "The remaining notes are on the crystal's structure and ground state.", "Without a U, the gap in r²SCAN of a compound with moments on an open d shell can be several times too narrow."]}, "run_times": {"this_property": ["r²SCAN relaxation in a fixed cell, 7 runs (28 atoms, 96 k-points, spin-polarised): from 27 s (2 steps) to 69 s (4 steps) on 16 vCPUs (AMD EPYC), summing to 5.4 min.", "r²SCAN single point with band energies, 3 runs (28 atoms, 96 k-points, spin-polarised): from 35 s (bands at 46 k-points) to 51 s (bands at 45 k-points) on 16 vCPUs (AMD EPYC), summing to 2.0 min.", "Together these used 2.0 vCPU-hours."]}}